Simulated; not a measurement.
{"formula": "Ba2PaWO6", "space_group": "Fm-3m", "property": "Bader charges", "method": {"name": "r²SCAN+U (U = 3 eV on W), with Bader's analysis of the density", "program": "our DFT code", "known_error": "In our tests on over 100 crystals, our DFT code's and VASP's mean charges of an element differed by 0.01 e in the median, and by about 0.3 e at most, in perchlorates, where our DFT code's match a calculation with all the electrons."}, "notes": ["A Bader charge is not an oxidation state: in a salt it's usually smaller, and in an alloy it also counts how the atoms share the space.", "Our own script averages the atoms' charges, and gives any maximum of the density on a bond between two like atoms of a non-metal or metalloid to those atoms.", "The values leave out spin–orbit coupling.", "The remaining notes are on the crystal's structure and ground state.", "Few compounds of Pa have been made, so a missing competing phase is likelier than usual.", "The gap in r²SCAN+U may be too narrow, but a U on Mo or W can also open a gap in a crystal that is really a metal.", "The magnetic orders were compared without spin–orbit coupling, which is strong on W, and can change which is lowest.", "r²SCAN+U can choose the wrong magnetic order, or give one to a crystal that really has none."], "caution": "The crystal's structure or ground state is in some doubt; see the notes after the results.", "structure": {"cell": {"a": 8.565}, "sites": [["Ba", "8c", 0.25, 0.25, 0.25], ["Pa", "4a", 0, 0, 0], ["W", "4b", 0.5, 0.5, 0.5], ["O", "24e", 0.2532, 0, 0]], "relaxed_in": "r²SCAN+U (U = 3 eV on W)", "starting_structure": "a calculated one from the Alexandria database"}, "values": {"mean_charges_e": {"Ba": 1.59, "Pa": 2.83, "W": 2.09, "O": -1.35}, "mean_basin_volumes_Å3": {"Ba": 23.4, "Pa": 15.0, "W": 12.6, "O": 13.8}}, "ground_state": {"method": "r²SCAN+U", "program": "our DFT code", "energy_above_hull_meV_per_atom": 78, "magnetic_order": "antiferromagnetic"}, "notes_on_the_results": {"notes": ["The remaining notes are on the crystal's structure and ground state.", "The lowest calculated mixture of competing phases rests on the fitted energy of W, with which that metal's compounds are usually off by 0.1 eV for each of its atoms, and seldom by over 0.3. Alloys and other metal-rich compounds of W are left out in r²SCAN+U, and one of them might lower the mixture."]}, "run_times": {"this_property": ["Our DFT code, r²SCAN+U single point with Bader charges (20 atoms, 108 k-points, spin-polarised): 60 s on 4 vCPUs (AMD EPYC)."]}}